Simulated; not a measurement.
{"formula": "PtCuAgAu", "space_group": "P4mm", "property": "electric field gradients and quadrupole couplings", "method": {"name": "r²SCAN", "program": "dft", "known_error": "These runs use's own PAW data, which differ from the ground state's."}, "notes": ["The gradients are for atoms at rest. Vzz is the tensor's principal value of largest size. A coupling is the size of eQVzz/h, for the isotope's tabulated quadrupole moment Q (Stone, IAEA, INDC(NDS)-0833, 2021).", "Spin–orbit coupling is left out, which can move the gradients at and beside Pt and Au. In our tests it moved some heavy elements' by next to nothing, and Bi's in Bi₂Se₃ by over half.", "We haven't compared a gradient at Pt with measurement, so the known error doesn't cover it."], "caution": "Some of these results are doubtful; see the notes after them.", "values": {"sites": {"Pt": {"Vzz_1e21_V_per_m2": 4.72, "asymmetry": 0.0}, "Cu": {"Vzz_1e21_V_per_m2": -0.48, "asymmetry": 0.0, "isotope": "63Cu", "quadrupole_coupling_size_MHz": 2.54, "highest_NQR_line_MHz": 1.27}, "Ag": {"Vzz_1e21_V_per_m2": -2.43, "asymmetry": 0.0}, "Au": {"Vzz_1e21_V_per_m2": 6.81, "asymmetry": 0.0, "Vzz_axis": "along c", "isotope": "197Au", "quadrupole_coupling_size_MHz": 90.1, "highest_NQR_line_MHz": 45.1}}}, "structure": {"cell": {"a": 2.833, "c": 7.644}, "sites": [["Pt", "1a", 0, 0, 0], ["Cu", "1b", 0.5, 0.5, 0.2173], ["Ag", "1b", 0.5, 0.5, 0.7323], ["Au", "1a", 0, 0, 0.4518]], "relaxed_in": "r²SCAN", "starting_structure": "a calculated one from the Alexandria database"}, "ground_state": {"method": "r²SCAN", "program": "dft", "energy_above_hull_meV_per_atom": 40, "magnetic_order": "none"}, "notes_on_the_results": {"notes": ["By Löwdin's projections in the DFT code, Au's d orbitals hold 9.77 electrons, and dxy + dx²−y² − (dxz + dyz)/2 − dz² is −0.02, with z along the axis of Vzz. These counts move charge from anions to cations, so they compare only between sites with like neighbours, and to about 0.03 electron. A positive imbalance makes Vzz more positive, but uneven p orbitals, which aren't counted, often outweigh it.", "The gradient at Pt is what is left of large parts that cancel.", "The gradient at Au is less sure than the known error says. Those of linear gold(I) were 11 to 38% too small, and those of square-planar gold(III) up to 1.9 mm/s off, most of all where the measured one is near zero.", "At Pt, Cu and Ag, a coarser mesh of k-points may change the gradient by up to a quarter, or by 0.04 × 10²¹ V/m² where it is small."]}, "run_times": {"this_property": ["r²SCAN single point with electric field gradients (4 atoms, 15,680 k-points): 1.7 min on 4 vCPUs (Intel Xeon).", "r²SCAN single point with electric field gradients on a coarser k-mesh as a check (4 atoms, 6,174 k-points): 67 s on 4 vCPUs (Intel Xeon).", "r²SCAN single point (4 atoms, 3,468 k-points): 45 s on 4 vCPUs (AMD EPYC).", "Together these used 14 vCPU-minutes."]}}